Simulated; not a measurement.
{"formula": "Hf5CoRh4", "space_group": "P4/mmm", "property": "relaxed structure and formation energy", "method": {"name": "r²SCAN", "program": "dft", "known_error": "On magnetic metals in our tests, it missed measured formation enthalpies by 0.08 eV per atom and volumes by 2% on average. Its competing phases and elements may have used any of our builds. Put on one zero, their energies agreed within 0.13 meV per atom in nine of ten, but about one magnetic run in fifty ended in another state."}, "notes": ["The values with spin–orbit coupling rest on a further run, with no atom moved and the spins started along c. All the others leave it out.", "The hull is built from a list of measured and predicted phases of these elements, in the same method. Most of those were relaxed by a learned potential and then loosely by DFT, which in a few left the potential's cell as it was.", "In our tests the cohesive energies of 22 transition metals missed by 0.4 eV per atom on average, and a compound carries its elements' errors in proportion.", "The states at the Fermi level are averaged over about 0.1 eV.", "A label such as Hf1 counts that element's sites, in the structure's order.", "The formation energy is relative to hcp Hf, ferromagnetic fcc Co (lower in r²SCAN than its usual form) and fcc Rh.", "Our list of phases has no other structure of this formula, so none was compared.", "r²SCAN puts the magnetic metals Cr, Fe and Co too low in energy beside many of their compounds, so one that has been made can seem unstable, most of all where that element is among its competing phases. In our tests, the formation energies of CoSb, Co₂P, Zr₂Co, HfCo₂, FeGe, FeSi and Cr₃Si lay about 0.1 to 0.2 eV per atom above measured ones, but those of Pt's alloys with Cr or Fe (CrPt₃, FePt, FePt₃ and Fe₃Pt) lay about as far below.", "r²SCAN can give a metal moments that are too large, or that the real one lacks, and can choose the wrong order."], "caution": "Some of these results are doubtful; see the notes after them.", "values": {"formation_energy_eV_per_atom": -0.789, "energy_above_hull_meV_per_atom": 50, "cohesive_energy_eV_per_atom": 6.62, "band_gap_eV": 0.0, "states_at_fermi_level_per_eV_per_atom": 0.66, "unenhanced_sommerfeld_coefficient_mJ_per_K2_per_mol_of_atoms": 1.55, "density_g_per_cm3": 13.32, "volume_Å3_per_atom": 16.99, "magnetic_order": "antiferromagnetic", "kind_of_order_is_decided_in_this_method": false, "net_moment_μB_per_formula_unit": 0.0, "formation_energy_with_spin_orbit_eV_per_atom": -0.796, "band_gap_with_spin_orbit_eV": 0.0, "states_at_fermi_level_with_spin_orbit_per_eV_per_atom": 0.66, "dimensions_of_bonding": 3, "is_polar": false, "nearest_neighbours_Å": {"Hf–Co": 2.78, "Hf–Rh": 2.79}, "neighbours": {"Hf1": "8 Rh at 2.80 Å and 6 Hf (2 at 3.19 and 4 at 3.27 Å)", "Hf2": "8 Rh (4 at 2.79 and 4 at 2.82 Å) and 6 Hf (1 at 3.19, 1 at 3.20 and 4 at 3.27 Å)", "Hf3": "4 Co at 2.78 Å, 4 Rh at 2.84 Å and 6 Hf (1 at 3.09, 1 at 3.20 and 4 at 3.27 Å)", "Co": "8 Hf at 2.78 Å, 2 Rh at 3.18 Å and 4 Co at 3.27 Å", "Rh1": "8 Hf (4 at 2.80 and 4 at 2.82 Å) and 6 Rh (2 at 3.17 and 4 at 3.27 Å)", "Rh2": "8 Hf (4 at 2.79 and 4 at 2.84 Å), 5 Rh (1 at 3.17 and 4 at 3.27 Å) and 1 Co at 3.18 Å"}, "lowest_mixture_of_other_formulas": [{"formula": "HfRh", "space_group": "Cmcm", "share_of_atoms": 0.8, "formation_energy_eV_per_atom": -0.946, "structure_is_by_analogy": true}, {"formula": "HfCo", "space_group": "Pm-3m", "share_of_atoms": 0.2, "formation_energy_eV_per_atom": -0.412, "structure_is_from": "the Materials Project"}], "energy_above_that_mixture_meV_per_atom": 50}, "structure": {"cell": {"a": 3.272, "c": 15.872}, "sites": [["Hf", "1a", 0, 0, 0], ["Hf", "2g", 0, 0, 0.201], ["Hf", "2g", 0, 0, 0.4028], ["Co", "1d", 0.5, 0.5, 0.5], ["Rh", "2h", 0.5, 0.5, 0.0999], ["Rh", "2h", 0.5, 0.5, 0.2995]], "relaxed_in": "r²SCAN", "before_relaxation": {"source": "a calculated one from the Alexandria database", "space_group": "P4/mmm", "cell": {"a": 3.255, "c": 16.154}, "sites": [["Hf", "1a", 0, 0, 0], ["Hf", "2g", 0, 0, 0.2026], ["Hf", "2g", 0, 0, 0.4054], ["Co", "1d", 0.5, 0.5, 0.5], ["Rh", "2h", 0.5, 0.5, 0.1013], ["Rh", "2h", 0.5, 0.5, 0.3024]]}}, "notes_on_the_results": {"notes": ["DFT reaches this structure both by itself and after a learned potential has taken the relaxation's first steps. No distortion of lower symmetry was looked for, except any that an order of spins or orbitals brings, so the crystal may be unstable against one.", "The magnetic order is undecided, since the lowest states are too close to rank with confidence."]}, "run_times": {"relaxation_and_ground_state": ["The learned potential PET-OMat, first guess at the structure, which DFT may not use (10 atoms): 10 s on 4 vCPUs (AMD EPYC).", "r²SCAN single point, 10 runs (10 atoms): from 14 s (288 k-points, light settings) to 65 s (484 k-points, spin-polarised) on 4 vCPUs (Intel Xeon), summing to 5.3 min.", "r²SCAN single point, 25 runs (spin-polarised): from 9 s (10 atoms, 576 k-points, light settings) to 3.3 min (40 atoms, 144 k-points, light settings) on 16 vCPUs, summing to 19 min.", "r²SCAN relaxation, 8 runs (spin-polarised): from 18 s (10 atoms, 256 k-points, 4 steps) to 13 min (40 atoms, 242 k-points, 10 steps) on 16 vCPUs, summing to 21 min.", "r²SCAN relaxation (10 atoms, 98 k-points, spin-polarised, 5 steps): 34 s on 4 vCPUs (Intel Xeon).", "r²SCAN single point with band energies (20 atoms, 242 k-points, bands at 100 k-points, spin-polarised): 2.3 min on 16 vCPUs (Intel Xeon).", "r²SCAN single point with density of states (20 atoms, 81 k-points, 648-point k-mesh for the density of states, spin-polarised): 59 s on 16 vCPUs (Intel Xeon).", "r²SCAN+SOC single point with density of states (20 atoms, 81 k-points, 648-point k-mesh for the density of states): 4.2 min on 16 vCPUs (Intel Xeon).", "Together these used 13 vCPU-hours."]}}